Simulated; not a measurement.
{"title": "The residual resistivity of Al3Sc (L12) with In on sites of Al, 5.8 for each 100 of all its sites, which is 8% of its Al sites", "composition, at.%": {"Sc": 25.0, "Al": 69.2, "In": 5.8}, "the perfect crystal": "Al3Sc (L12), Pm-3m (221)", "series": ["The residual resistivity of Al3Sc (L12) with In on sites of Al", "The residual resistivity of Al3Sc (L12) with defects, about 6 for each 100 of all the crystal's sites", "The residual resistivity of aluminides with In on sites of Al, about 6 for each 100 of all the crystal's sites"], "method": "The Kubo–Greenwood formula, summed by our own script on the levels and velocities of plane-wave PAW DFT in VASP 6.6.1, in r²SCAN, PBEsol and LDA, all on structures that PBEsol relaxed at 400 eV on 2×2×2 k-points. Each method has one self-consistent run on each cell, on 8 other inequivalent k-points, at 400 eV, with a Gaussian smearing of 0.1 eV and the PBE PAW datasets Al, Sc_sv and In. The runs have no spin, and no moments were tried. A periodic cell conducts perfectly by itself, so each one's conductivity, as a mean over directions, was summed with an added scattering rate η of 0.1 to 0.5 eV (a Lorentzian's half width), and fitted to 1/(ρ + aη) + cη. The result is the cells' mean ρ, and the extrapolation is our own. The atoms are at rest, so it leaves out phonons, as well as grain boundaries, surfaces, spin–orbit coupling and localisation beyond the cell.", "structures found by": "Three supercells of different shapes each had 52 Sc and 156 Al sites. In each, 12 random Al atoms were replaced by In. Each cell was shaken and relaxed on the learned potential PET-MAD, and PBEsol then relaxed its atoms and its cell. The disorder is frozen in, and wasn't annealed. We didn't calculate whether the crystal would hold so much, or would hold it in this form, so a real film may instead have other defects, clusters or a second phase.", "our tests": "We compared about 680 of our results with about 3 defects for each 100 sites, in PBEsol, with the dilute limit by another method and program, which they needn't match exactly. In hosts with ample carriers, about 530 defects with no spin gave a median of 0.99 times that limit, with four fifths between 0.78 and 1.22 times, and all between 0.3 and 2.5. Another 70 weak scatterers, whose limit is under 5 µΩ·cm, gave 0.8 to 2.3 times, and 34 that were run with spin 0.2 to 1.9. In semimetals and other hosts with few carriers, 46 gave 0.1 to 3.3 times. That leaves out the cases that we call unresolved and ten whose guests lay in another place, and no larger amount was compared. The functionals share these errors, so their spread is no bound on them.", "lab check": "This method narrowly passed its lab check on crystals. r²SCAN (or PBEsol, for three with moments) was off by a factor of 1.32 on average, where our limit for passing is 1.35, against the measured residual resistivities of 21 crystals with 2 to 26% of vacancies or solutes. It gave 0.6 to 1.3 times the measured value, but 3.5 times for one nitride whose perfect crystal is unstable. It put in the right order all ten pairs that differ only in amount, and whose measured values differ by over 20%. None had interstitials or exchanged atoms, and none was of NiAl, TiN, Ru, Mo, Rh or Ir.", "doubts": ["Some of these results are doubtful; see the notes after them."], "results": {"r²SCAN": {"the residual resistivity, in µΩ·cm": 3.9, "the same from each cell alone, µΩ·cm": [4.8, 3.8, 3.3], "the same from η of 0.2 to 0.6 eV, µΩ·cm": 4.9, "the same for the perfect crystal, which should give zero, µΩ·cm": 0.2, "states at the Fermi level, per eV and atom": 0.31, "the perfect crystal's states there": 0.29}, "PBEsol": {"the residual resistivity, in µΩ·cm": 4.2, "the same from each cell alone, µΩ·cm": [5.0, 4.0, 3.5], "the same from η of 0.2 to 0.6 eV, µΩ·cm": 5.5, "the same for the perfect crystal, which should give zero, µΩ·cm": 0.3, "states at the Fermi level, per eV and atom": 0.34, "the perfect crystal's states there": 0.31}, "LDA": {"the residual resistivity, in µΩ·cm": 4.3, "the same from each cell alone, µΩ·cm": [5.0, 4.1, 3.6], "the same from η of 0.2 to 0.6 eV, µΩ·cm": 5.6, "the same for the perfect crystal, which should give zero, µΩ·cm": 0.3, "states at the Fermi level, per eV and atom": 0.34, "the perfect crystal's states there": 0.31}}, "the methods' range, as % of their mean": 10, "the resistivity over the number of defects for each 100 of all the sites, µΩ·cm": {"r²SCAN": 0.68, "PBEsol": 0.73, "LDA": 0.75}, "each element's rough share of the states at the Fermi level within the atoms' spheres, in r²SCAN, %": {"Sc": 68, "Al": 24, "In": 9}, "the relaxed cells, in PBEsol": {"density, g/cm³": 3.51, "the perfect crystal's density, g/cm³": 3.09, "swelling over the perfect crystal with as many sites, % by volume (unsure by 0.5 points or more)": 2.1, "the largest principal strain of any cell against the perfect crystal, at equal volumes, % (unsure by up to 2 points)": 0.1, "rms move of the atoms from their sites, Å": 0.05, "shortest and typical distance from an atom of the first element to the nearest of the second, Å": {"In–In": [2.95, 3.37], "In–Sc": [2.89, 2.93], "In–Al": [2.9, 2.92], "Sc–Sc": [3.99, 4.06], "Sc–Al": [2.83, 2.86], "Al–Al": [2.78, 2.85]}}, "the first cell": {"vectors, Å": [[0.002, 8.213, -12.322], [0.0, 12.322, 8.217], [16.398, 0.002, -0.001]], "atoms, Å": [["Al", 16.39, 10.26, -10.26], ["Al", 2.04, 8.19, -10.26], ["Al", 2.04, 2.02, 0.05], ["Al", 16.36, 6.19, -2.05], ["Al", 2.04, 6.2, -4.16], ["Al", 0.01, 6.14, 2.05], ["Al", 2.03, 4.1, 2.06], ["Al", 2.04, 6.18, 0.05], ["Al", 0.01, 10.27, -6.16], ["Al", 2.04, 8.22, -6.16], ["Al", 2.05, 10.26, -8.22], ["Al", 0.0, 10.25, -2.05], ["Al", 2.04, 8.21, -2.06], ["Al", 2.05, 10.25, -4.1], ["Al", 0.05, 10.27, 2.02], ["Al", 2.06, 8.22, 2.05], ["Al", 2.05, 10.26, -0.02], ["Al", 0.09, 10.31, 6.19], ["Al", 2.06, 16.43, -6.16], ["Al", 2.05, 10.28, 4.11], ["Al", 0.08, 14.33, -6.2], ["Al", 2.06, 12.3, -6.17], ["Al", 2.06, 14.37, -8.22], ["Al", 0.03, 14.34, -2.02], ["Al", 2.03, 12.27, -2.05], ["Al", 2.04, 14.34, -4.18], ["Al", 16.4, 14.38, 2.05], ["Al", 2.05, 12.31, 2.05], ["Al", 2.03, 14.35, 0.09], ["Al", 16.35, 2.04, -2.05], ["Al", 2.06, 12.36, 6.16], ["Al", 2.06, 14.36, 4.05], ["Al", 16.36, 18.53, -2.05], ["Al", 2.07, 18.53, -4.15], ["Al", 16.36, 6.17, -6.16], ["Al", 2.04, 4.12, -6.16], ["Al", 2.04, 6.2, -8.15], ["Al", 4.04, 10.26, -10.27], ["Al", 6.16, 8.16, -10.28], ["Al", 6.13, 2.03, 0.12], ["Al", 4.08, 6.23, -2.06], ["Al", 6.16, 6.2, -4.15], ["Al", 4.05, 6.15, 2.06], ["Al", 6.15, 4.18, 2.04], ["Al", 6.15, 6.18, 0.0], ["Al", 4.06, 10.26, -6.14], ["Al", 6.16, 8.18, -6.14], ["Al", 4.1, 10.26, -2.06], ["Al", 6.16, 8.22, -2.06], ["Al", 6.16, 10.26, -4.13], ["Al", 4.05, 10.29, 2.06], ["Al", 6.16, 10.28, -0.05], ["Al", 4.1, 10.28, 6.16], ["Al", 6.16, 16.43, -6.17], ["Al", 6.15, 10.29, 4.15], ["Al", 4.1, 14.37, -6.16], ["Al", 6.16, 12.35, -6.13], ["Al", 6.16, 14.35, -8.16], ["Al", 6.19, 12.26, -2.07], ["Al", 6.19, 14.38, -4.16], ["Al", 4.11, 14.36, 2.04], ["Al", 6.16, 12.28, 2.04], ["Al", 6.19, 14.37, 0.06], ["Al", 4.12, 2.0, -2.05], ["Al", 6.13, 12.29, 6.17], ["Al", 6.13, 14.34, 4.01], ["Al", 4.15, 18.51, -2.05], ["Al", 6.18, 16.48, -2.05], ["Al", 6.16, 18.48, -4.12], ["Al", 4.1, 6.18, -6.16], ["Al", 6.17, 4.12, -6.16], ["Al", 6.17, 6.17, -8.2], ["Al", 8.26, 10.27, -10.28], ["Al", 10.26, 8.22, -10.27], ["Al", 10.29, 2.06, 0.05], ["Al", 8.25, 6.19, -2.06], ["Al", 10.28, 4.16, -2.05], ["Al", 10.24, 6.17, -4.08], ["Al", 8.25, 6.14, 2.06], ["Al", 10.27, 4.11, 2.06], ["Al", 10.26, 6.16, -0.01], ["Al", 8.24, 10.27, -6.14], ["Al", 10.23, 8.26, -6.16], ["Al", 10.25, 10.28, -8.22], ["Al", 8.2, 10.26, -2.07], ["Al", 10.26, 8.21, -2.06], ["Al", 10.25, 10.27, -4.1], ["Al", 8.27, 10.29, 2.04], ["Al", 10.22, 8.16, 2.05], ["Al", 10.22, 10.27, -0.08], ["Al", 8.2, 10.27, 6.18], ["Al", 10.24, 16.42, -6.14], ["Al", 10.22, 10.27, 4.16], ["Al", 8.22, 14.37, -6.16], ["Al", 10.24, 12.3, -6.16], ["Al", 10.24, 14.36, -8.21], ["Al", 8.18, 14.37, -2.05], ["Al", 10.23, 12.32, -2.06], ["Al", 10.24, 14.37, -4.1], ["Al", 8.2, 14.37, 2.05], ["Al", 10.22, 12.39, 2.04], ["Al", 10.23, 14.38, -0.01], ["Al", 10.27, 12.29, 6.18], ["Al", 10.27, 14.39, 4.06], ["Al", 8.2, 18.48, -2.05], ["Al", 10.23, 16.42, -2.05], ["Al", 10.24, 18.49, -4.08], ["Al", 8.24, 6.17, -6.17], ["Al", 10.23, 16.39, 2.04], ["Al", 10.23, 6.16, -8.26], ["Al", 12.31, 10.28, -10.27], ["Al", 14.34, 8.24, -10.27], ["Al", 14.34, 2.06, 0.01], ["Al", 12.31, 6.16, -2.06], ["Al", 14.35, 4.1, -2.05], ["Al", 14.37, 6.16, -4.06], ["Al", 12.3, 6.15, 2.05], ["Al", 14.34, 4.11, 2.05], ["Al", 14.35, 6.15, -0.01], ["Al", 12.29, 10.27, -6.16], ["Al", 14.37, 8.27, -6.16], ["Al", 14.35, 10.27, -8.22], ["Al", 12.3, 10.27, -2.05], ["Al", 14.35, 8.22, -2.05], ["Al", 14.35, 10.27, -4.1], ["Al", 14.37, 8.12, 2.03], ["Al", 14.38, 10.26, -0.02], ["Al", 12.21, 10.29, 6.19], ["Al", 12.21, 14.33, -6.17], ["Al", 14.35, 12.28, -6.19], ["Al", 14.35, 6.12, 4.07], ["Al", 12.23, 14.37, -2.03], ["Al", 14.35, 12.25, -2.02], ["Al", 12.3, 14.39, 2.04], ["Al", 14.37, 12.43, 2.01], ["Al", 14.35, 14.38, -0.04], ["Al", 12.28, 2.06, -2.04], ["Al", 14.34, 12.36, 6.2], ["Al", 14.34, 14.38, 4.12], ["Al", 12.29, 18.5, -2.04], ["Al", 14.35, 16.48, -2.03], ["Al", 14.34, 18.52, -4.07], ["Al", 14.36, 16.38, 2.05], ["Al", 14.37, 6.18, -8.25], ["Sc", 16.4, 0.01, 0.0], ["Sc", 16.37, 4.11, -4.13], ["Sc", 16.38, 4.1, 0.02], ["Sc", 16.4, 8.23, -8.21], ["Sc", 16.39, 8.22, -4.11], ["Sc", 0.0, 8.21, 0.0], ["Sc", 0.05, 8.19, 4.08], ["Sc", 0.0, 12.31, -8.22], ["Sc", 0.03, 12.28, -4.11], ["Sc", 0.01, 12.31, 0.0], ["Sc", 0.03, 12.35, 4.11], ["Sc", 0.03, 16.46, -4.11], ["Sc", 16.38, 16.44, 0.03], ["Sc", 4.11, 8.21, -12.31], ["Sc", 4.1, 4.11, -4.17], ["Sc", 4.09, 4.11, 0.05], ["Sc", 4.08, 8.19, -8.21], ["Sc", 4.1, 8.22, -4.11], ["Sc", 4.07, 8.22, -0.02], ["Sc", 4.07, 8.22, 4.14], ["Sc", 4.08, 12.34, -8.22], ["Sc", 4.1, 12.29, -4.13], ["Sc", 4.11, 12.29, 0.02], ["Sc", 4.1, 12.32, 4.1], ["Sc", 4.13, 16.45, -4.15], ["Sc", 4.13, 16.46, 0.05], ["Sc", 8.2, 8.19, -12.29], ["Sc", 8.23, 4.13, -4.16], ["Sc", 8.22, 4.13, 0.05], ["Sc", 8.24, 8.2, -8.22], ["Sc", 8.21, 8.21, -4.11], ["Sc", 8.23, 8.21, -0.03], ["Sc", 8.23, 8.22, 4.14], ["Sc", 8.23, 12.34, -8.22], ["Sc", 8.2, 12.32, -4.11], ["Sc", 8.2, 12.32, -0.01], ["Sc", 8.21, 12.3, 4.08], ["Sc", 8.2, 16.43, -4.11], ["Sc", 8.2, 16.43, 0.0], ["Sc", 12.3, 8.22, -12.31], ["Sc", 12.3, 4.08, -4.09], ["Sc", 12.3, 4.11, 0.0], ["Sc", 12.29, 8.25, -8.24], ["Sc", 12.31, 8.25, -4.08], ["Sc", 12.3, 8.19, -0.03], ["Sc", 12.25, 8.16, 4.11], ["Sc", 12.3, 12.32, -8.21], ["Sc", 12.27, 12.29, -4.1], ["Sc", 12.29, 12.35, -0.03], ["Sc", 12.27, 12.38, 4.13], ["Sc", 12.25, 16.45, -4.07], ["Sc", 12.3, 16.41, -0.03], ["In", 2.05, 4.1, -2.06], ["In", 2.05, 16.48, -2.04], ["In", 6.12, 4.13, -2.06], ["In", 6.15, 10.27, -8.23], ["In", 6.15, 8.23, 2.07], ["In", 4.14, 14.35, -2.05], ["In", 8.23, 2.04, -2.05], ["In", 12.25, 10.27, 2.02], ["In", 14.34, 16.42, -6.16], ["In", 14.37, 10.31, 4.09], ["In", 14.35, 14.34, -4.06], ["In", 12.3, 6.16, -6.16]]}, "notes_on_the_results": {"doubts": ["In r²SCAN, PBEsol and LDA a higher range of η moves the value by over 20%."]}, "run_times": ["relaxations with the learned potential PET-MAD, and not DFT, 4 runs (208 atoms): 20 to 47 s each on 4 vCPUs (AMD EPYC, Intel Xeon).", "PBEsol relaxation, in VASP, 4 runs (208 atoms): 578 to 2,490 s each on 32 vCPUs (AMD EPYC).", "r²SCAN single point with optical matrix elements, in VASP, 6 runs (208 atoms): 1,316 to 3,189 s each on 32 vCPUs (AMD EPYC).", "PBEsol single point with optical matrix elements, in VASP, 6 runs (208 atoms): 1,026 to 2,054 s each on 32 vCPUs (AMD EPYC, Intel Xeon).", "LDA single point with optical matrix elements, in VASP, 6 runs (208 atoms): 968 to 1,854 s each on 32 vCPUs (AMD EPYC, Intel Xeon)."]}